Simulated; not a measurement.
{"formula": "CsNaHfBr6", "space_group": "P-31c", "property": "spin–orbit splittings at the band edges", "method": {"name": "r²SCAN with spin–orbit coupling", "program": "dft", "known_error": "In our tests on 11 semiconductors with no atom heavier than tellurium, r²SCAN's split-off energies were typically 5% under the measured ones (in Carrier and Wei, arXiv:cond-mat/0403409), while its gaps are usually too narrow, and its spin splittings have had only one test against measurement (Sakano et al., arXiv:1205.3005)."}, "notes": ["The bands, and so the gap, were made self-consistent with spin–orbit coupling, with no atom moved.", "The crystal has an inversion, which with time reversal keeps every level twofold, so no band's spins are split.", "The remaining notes are on the crystal's structure and ground state.", "The gap of a halide in r²SCAN+rVV10 is typically 25 to 35% too narrow, by our tests.", "With spin–orbit coupling a gap in r²SCAN+rVV10 is usually too narrow, so it needn't be nearer the real one than the gap without."], "structure": {"cell": {"a": 7.206, "c": 15.67}, "sites": [["Cs", "2b", 0, 0, 0], ["Na", "2c", "1/3", "2/3", 0.25], ["Hf", "2d", "2/3", "1/3", 0.25], ["Br", "12i", 0.0306, 0.3807, 0.6526]], "relaxed_in": "r²SCAN+rVV10", "starting_structure": "a calculated one from the Alexandria database"}, "values": {"r²SCAN_gap_without_the_coupling_eV": 3.93, "r²SCAN_gap_with_the_coupling_eV": 3.79, "valence_top_at": "M", "conduction_bottom_at": "M", "valence_spin_splitting_meV": 0, "valence_spin_splitting_coefficient_α_eV_Å": 0, "conduction_spin_splitting_meV": 0, "conduction_spin_splitting_coefficient_α_eV_Å": 0}, "ground_state": {"method": "r²SCAN+rVV10", "program": "dft", "energy_above_hull_meV_per_atom": 65, "magnetic_order": "none"}, "notes_on_the_results": {"notes": ["Without the coupling, neither edge is a threefold level that lies clear of the other bands, so no split-off energy is given."]}, "run_times": {"this_property": ["r²SCAN single point, 2 runs (18 atoms): 29 s (75 k-points) and 42 s (32 k-points) on 4 vCPUs (Intel Xeon).", "r²SCAN single point with band energies (18 atoms, 32 k-points, bands at 29 k-points): 12 s on 16 vCPUs (Intel Xeon).", "r²SCAN single point with band energies (18 atoms, 32 k-points, bands at 9 k-points): 52 s on 4 vCPUs (Intel Xeon).", "r²SCAN+SOC single point with band energies (18 atoms, 32 k-points, with a search for the band edges over many further k-points): 27 s on 16 vCPUs (Intel Xeon).", "Together these used 19 vCPU-minutes."]}}